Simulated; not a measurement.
{"formula": "Sr3CaTe4", "space_group": "Cmmm", "property": "electronic permittivity and Born charges", "method": {"name": "HSE06 perturbation theory, with the ions held, on the structure from r²SCAN+rVV10", "program": "dft", "known_error": "In our tests of HSE06 on 19 crystals without moments, the electronic permittivity was typically 2% from the measured one, and at worst 35% too low."}, "notes": ["The indices and the reflectance, at normal incidence, hold well below the gap and above the vibrations, and the polarisability is by Clausius and Mossotti's relation. A single permittivity is a mean over directions, and the single index and the reflectance follow from the mean electronic permittivity. The principal indices are listed lowest first, and the birefringence is their spread.", "Tensors have x along a and y in the plane of a and b, and a Born tensor is that of the atom at its site's listed position, with a row for each direction of the field. An element's sites are numbered in the structure's order.", "The structure's stability wasn't tested in HSE06.", "The values leave out spin–orbit coupling.", "The remaining notes are on the crystal's structure and ground state.", "The gap in r²SCAN+rVV10 is typically 20 to 30% too narrow, by our tests.", "With spin–orbit coupling a gap in r²SCAN+rVV10 is usually too narrow, so it needn't be nearer the real one than the gap without."], "caution": "Some of these results are doubtful; see the notes after them.", "values": {"electronic_permittivity": 5.4, "refractive_index": 2.32, "principal_refractive_indices": [2.323, 2.324, 2.325], "birefringence": 0.001, "reflectance_below_the_gap": 0.159, "electronic_polarisability_Å3_per_formula_unit": 40.6, "electronic_permittivity_tensor": [[5.4, 0, 0], [0, 5.4, 0], [0, 0, 5.4]], "born_charges_e": [{"site": "Sr1", "mean": 2.41, "tensor": [[2.46, 0, 0], [0, 2.41, 0], [0, 0, 2.34]]}, {"site": "Sr2", "mean": 2.34, "tensor": [[2.34, -0.08, 0], [-0.08, 2.33, 0], [0, 0, 2.34]]}, {"site": "Ca", "mean": 2.37, "tensor": [[2.31, 0, 0], [0, 2.38, 0], [0, 0, 2.43]]}, {"site": "Te1", "mean": -2.37, "tensor": [[-2.4, 0, 0], [0, -2.31, 0], [0, 0, -2.4]]}, {"site": "Te2", "mean": -2.35, "tensor": [[-2.32, 0, 0], [0, -2.41, 0], [0, 0, -2.33]]}]}, "structure": {"cell": {"a": 9.32, "b": 13.178, "c": 4.659}, "sites": [["Sr", "2a", 0, 0, 0], ["Sr", "4f", 0.25, 0.25, 0.5], ["Ca", "2b", 0.5, 0, 0], ["Te", "4h", 0.2584, 0, 0.5], ["Te", "4i", 0, 0.2543, 0]], "relaxed_in": "r²SCAN+rVV10", "starting_structure": "a calculated one from the Alexandria database"}, "ground_state": {"method": "r²SCAN+rVV10", "program": "dft", "energy_above_hull_meV_per_atom": 8, "magnetic_order": "none"}, "notes_on_the_results": {"notes": ["Those differ slightly, which adds to the error of any difference between the runs, and can by itself fail a check.", "The field's k-mesh was a little too coarse. So HSE06's response is corrected by two thirds of the change that r²SCAN shows from that mesh to a converged one, since HSE06's electronic permittivity changed by about that share in our tests. Uncorrected, the mean electronic permittivity is 5.27."]}, "run_times": {"this_property": ["HSE06 single point (8 atoms, 16 k-points): 10 s on 16 vCPUs (AMD EPYC).", "HSE06 DFPT permittivity and Born charges with their ground state (8 atoms, 16 k-points): 7.2 min on 16 vCPUs (AMD EPYC).", "r²SCAN DFPT permittivity and Born charges with their ground state (8 atoms, 16 k-points): 62 s on 4 vCPUs (AMD EPYC).", "r²SCAN DFPT permittivity and Born charges with their ground state (8 atoms, 54 k-points, further k-points of its own for the field's response): 32 s on 16 vCPUs (AMD EPYC).", "Together these used 2.2 vCPU-hours."]}}